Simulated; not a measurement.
{"material": "anatase TiO₂ with 3 Ga for Ti and 1 interstitial Ga in 16 formula units, in the lowest arrangement found, stress-free", "wanted": "its permittivity, soft modes and gap, as a capacitor's dielectric", "series": ["anatase TiO₂ with 3 M for Ti and 1 interstitial M in 16 formula units, in the lowest arrangement found, stress-free: M changes", "anatase TiO₂ with n times 3 Ga for Ti and 1 interstitial Ga, in the lowest arrangement found, stress-free: the share changes"], "method": "Plane-wave PAW DFT in VASP 6.6.1 (a patched build, r10 and r13), at 0 K and without spin, in a neutral periodic cell, Ti₁₃Ga₄O₃₂. It has a cutoff of 600 eV, mostly the GW potentials, a correction for Pulay stress, and 4 k-points, moved a quarter of a step off Γ. The learned potential PET-MAD relaxed all 103 distinct arrangements of the added and missing atoms. It then searched for distortions from 222 shaken starts, and PBEsol relaxed its lowest 6 minima and went on from the lowest. The arrangements had two searches, of which the second and longer favoured symmetric ones, and replaced the first only if PBEsol put it 3 meV per formula unit lower. Each functional relaxed the atoms and the lattice itself, and went on downhill wherever a vibration at Γ was unstable, alone or with a strain, whose stiffness was taken from the learned potential. So only distortions with this cell's period were tried. Force constants are by central differences: along all 144 directions in PBEsol, and along the soft and polar ones (29 in r²SCAN+rVV10 and 23 in the LDA) in the others, with PBEsol's between the rest. Optical permittivities and Born charges are by perturbation theory, which VASP doesn't have for meta-GGAs. So each permittivity that is labelled r²SCAN+rVV10 has that functional's structure and forces, but PBEsol's optical part and Born charges on that structure. For fields of 1 MV/cm, the atoms are relaxed at fixed strain under the field's forces on their zero-field Born charges, with the symmetry that the field leaves. Gaps are on a finer mesh through Γ. A hybrid's is for the r²SCAN+rVV10 structure, as PBEsol's gap there plus the hybrid's change from it on a coarse mesh. The dielectric-dependent hybrid is PBE0 with its share of exact exchange set to 1 over PBEsol's mean optical permittivity there. In r²SCAN+rVV10 the force on an atom of Ga has a numerical ripple as it crosses the real-space grid. That was measured by sliding the whole crystal rigidly, at one k-point, and taken off the force constants, though some of it remains in the structure and in the values in a field. ", "definitions": "Permittivities are relative and at fixed strain, for one domain with classical ions at 0 K, and have no part from moving walls, hopping defects or carriers. a, b and c are the conventional axes of the ideal anatase structure, as this cell deforms them. Where it shears them, values along a, b and c are along the three perpendicular directions that lie nearest to them. A mean is a third of the trace. A numerical range is for every force constant being 0.1 eV/Å² stiffer or softer, and a permittivity is given as over a value where a direction that carries a dipole is too flat to resolve. The permittivity between two fields is the change in electric displacement over the change in field, each applied to the relaxed cell. An axis's soft mode is the lowest transverse vibration that gives at least a tenth of the ions' permittivity along it, or else the one that gives most. Where several give about a tenth, a slight change in the forces can change which that is. A negative frequency is an imaginary one. A polar distortion is one that allows a polarisation which the ions on their ideal sites wouldn't, and may be only a dopant's off-centring. Shifts are from the nearest ideal sites, less the anions' mean shift. Their polarisation has no part from the electrons, and includes that of the atoms that move around a dopant or vacancy, which isn't ferroelectricity. Space groups hold within 0.012 Å, and coordinations are Hoppe's effective ones. A cell's framework is the bonds of the cations on Ti's sites, up to 1.3 times each one's mean length. The cell counts as its phase while it keeps most of the ideal framework's bonds, gains few others, and keeps roughly its shape, so it may be tilted, distorted, or rebuilt around a dopant.", "known_errors": ["Against measurements, where the first method is judged by marks that were set beforehand. In these checks alone, a cell with any polar distortion counts as having a 1/ε of 0, since none of the measured crystals is ferroelectric.", "1/ε of rutile, anatase, SnO₂ and GeO₂ at room temperature, in r²SCAN+rVV10, PBEsol and the LDA: 7 values are off by a mean 27%, 31% and 21%, or with signs −23%, −31% and −19% (mark 20%). That misses.", "1/ε of rutile, titanates and BaZrO₃ under 50 K, in r²SCAN+rVV10, PBEsol and the LDA: 6 values are off by a mean 32%, 49% and 31%, or with signs −27%, −49% and −2.7% (mark 20%). That misses.", "1/ε between undoped oxides or their axes, in r²SCAN+rVV10, PBEsol and the LDA: 20 changes are off by 23%, 24% and 26% of their mean size (mark 50%); the sign is right in 20, 20 and 20 of 20 (mark 80%). That passes. Scored again afterwards, with each polar cell's own permittivity: 20 changes are off by 24%, 26% and 26% of their mean size; the sign is right in 20, 19 and 20 of 20.", "1/ε with doping or alloying, in rutile, perovskites and MgO, where Al in rutile has only a sign, in r²SCAN+rVV10, PBEsol and the LDA: 7 changes are off by 132%, 122% and 136% of their mean size (mark 50%); the sign is right in 8, 5 and 7 of 10 (mark 80%). That misses. Scored again afterwards, with each polar cell's own permittivity: 7 changes are off by 62%, 72% and 63% of their mean size; the sign is right in 8, 6 and 7 of 10.", "SrTiO₃'s permittivity between ±1 MV/cm at room temperature, from a fit that is probably extrapolated, and which of two directions in rutile a field lowers more, in r²SCAN+rVV10, PBEsol and the LDA: 1 value is off by 39%, 54% and 17%, or with signs 39%, 54% and 17% (mark 30%); the sign is right in 1, 1 and 1 of 1 (mark 100%). That misses.", "Undoped oxides' soft modes at room temperature, in r²SCAN+rVV10, PBEsol and the LDA: 11 values are off by a mean 17%, 27% and 15%, or with signs −14%, −27% and −9% (mark 15%). That misses.", "Undoped oxides' lattice constants at room temperature, in r²SCAN+rVV10, PBEsol and the LDA: 12 values are off by a mean 0.2%, 0.3% and 1.2%, or with signs −0.2%, −0.3% and −1.2% (mark 0.5%). That passes.", "Undoped oxides' optical permittivity, which for the first method is PBEsol's on its structure, in r²SCAN+rVV10, PBEsol and the LDA: 7 values are off by a mean 15%, 16% and 15%, or with signs 15%, 16% and 15% (mark 10%). That misses.", "Undoped oxides' gaps, mostly optical ones, in HSE06, the dielectric-dependent hybrid, r²SCAN+rVV10, PBEsol and the LDA: 18 values are off by a mean 8%, 6%, 29%, 42% and 40%, or with signs −2.6%, 3.0%, −29%, −42% and −40% (mark 10%); 11 changes are off by 38%, 20%, 38%, 48% and 43% of their mean size (mark 50%); the sign is right in 10, 11, 10, 9 and 10 of 11 (mark 80%). That passes.", "A ferroelectric cell's permittivity is that of one frozen domain. So a dopant or strain that makes it more polar can lower it here, and yet raise it at room temperature, by bringing the Curie point nearer. No such permittivity has a check against measurements.", "A finer k-mesh moved a soft mode's force constant by up to 0.1 eV/Å² in rutile, anatase and SrTiO₃, which is about 3% of a permittivity of 100, and 30% of one of 1,000. Equivalent axes can differ by as much. Four cases were repeated whole on finer meshes, which moved their gaps by under 1%.", "In the first 63 repeats in Quantum ESPRESSO, with other potentials, PBEsol's 1/ε differed by a median 3%. Soft crystals differed more: KTaO₃'s permittivity was about 330 here and 2,500 there, and BaO's 109 and 75.", "A doped cell is one arrangement, and not an average over them. So the arrangement, and the cell's shape, can decide the sign of a change, and of a trend with the share.", "The learned potential slightly favours polar forms. Of the first 135 cells that were searched again from another seed, two ended lower, by 1 and 4 meV per formula unit. "], "doubts": ["Some of these results are doubtful; see the notes after them."], "static_permittivity_along_a_b_c": {"r²SCAN+rVV10": [47.5, 61.5, 25.5], "PBEsol": [52.3, 60.1, 27.3], "LDA": [42.8, 57.3, 24.7]}, "mean_static_permittivity": {"r²SCAN+rVV10": 44.8, "PBEsol": 46.6, "LDA": 41.6}, "optical_permittivity_along_a_b_c": {"PBEsol on the r²SCAN+rVV10 structure": [6.1, 6.14, 5.72], "PBEsol": [6.07, 6.1, 5.71], "LDA": [6.12, 6.17, 5.72]}, "along b (the most polarisable axis in PBEsol)": {"static_permittivity's_numerical_range": {"r²SCAN+rVV10": [59.8, 63.4], "PBEsol": [58.6, 61.6], "LDA": [56.0, 58.8]}, "permittivity_between_fields_of_±1_MV_per_cm": {"r²SCAN+rVV10": 72.3, "PBEsol": 70.4, "LDA": 59.2}, "polarisation_gained_in_each_field_uC_per_cm2": {"r²SCAN+rVV10": [6.18, 6.44], "PBEsol": [7.1, 5.2], "LDA": [5.15, 5.16]}, "energy_stored_in_each_field_J_per_cm3": {"r²SCAN+rVV10": [3.14, 3.69], "PBEsol": [3.91, 2.63], "LDA": [2.59, 2.63]}}, "soft_mode_along_a_b_c_per_cm": {"r²SCAN+rVV10": [257, 137, 313], "PBEsol": [246, 128, 265], "LDA": [256, 242, 312]}, "its_share_of_the_ions'_permittivity": {"r²SCAN+rVV10": [0.35, 0.11, 0.11], "PBEsol": [0.32, 0.11, 0.15], "LDA": [0.37, 0.17, 0.15]}, "the_cell's_lowest_and_highest_optical_vibration_per_cm": {"PBEsol": [67, 830]}, "gap_eV": {"r²SCAN+rVV10": 2.33, "PBEsol": 1.96, "LDA": 1.92, "HSE06": 3.49, "dielectric-dependent hybrid": 3.46}, "dielectric-dependent_hybrid's_share_of_exact_exchange": 0.167, "space_group": {"r²SCAN+rVV10": "P1, whose arrangement is itself polar", "PBEsol": "P1, whose arrangement is itself polar", "LDA": "P1, whose arrangement is itself polar"}, "a_b_c_A": {"r²SCAN+rVV10": [3.807, 3.823, 9.452], "PBEsol": [3.807, 3.82, 9.494], "LDA": [3.774, 3.79, 9.398]}, "angles_deg": {"r²SCAN+rVV10": [90.0, 90.0, 89.9], "PBEsol": [90.0, 90.1, 89.9], "LDA": [90.0, 90.1, 89.9]}, "volume_per_formula_unit_A3": {"r²SCAN+rVV10": 34.38, "PBEsol": 34.51, "LDA": 33.6}, "mean_polar_shift_of_Ti_along_a_b_c_A": {"r²SCAN+rVV10": [0.005, 0.01, -0.016], "PBEsol": [0.006, 0.008, -0.018], "LDA": [0.005, 0.009, -0.014]}, "polarisation_of_the_ions'_shifts_by_formal_charges_uC_per_cm2": {"r²SCAN+rVV10": 7.3, "PBEsol": 7.6, "LDA": 7.2}, "what_explains_them_in_r²SCAN+rVV10": {"by_element": {"Ti": {"mean_bond_A": 1.945, "shortest_bond_A": 1.81, "coordination": 5.8, "largest_shift_A": 0.18, "mean_PBEsol_born_charge_along_a_b_c_e": [6.05, 6.07, 5.38]}, "Ga": {"mean_bond_A": 1.948, "shortest_bond_A": 1.891, "coordination": 5.6, "largest_shift_A": 0.49, "mean_PBEsol_born_charge_along_a_b_c_e": [3.7, 3.57, 3.65]}, "O": {"largest_shift_A": 0.3, "mean_PBEsol_born_charge_along_a_b_c_e": [-2.92, -2.91, -2.64]}}, "framework's_bonds": {"ideal": 96, "lost": 0, "new": 0}, "valence_edge": {"over_the_mean_potential_at_the_oxygen_cores_eV": 122.53, "elements'_shares": {"O": 0.97}}, "conduction_edge": {"over_the_mean_potential_at_the_oxygen_cores_eV": 124.86, "elements'_shares": {"Ti": 0.97}}}, "changes": {"from": "anatase TiO₂, stress-free", "1000 over the mean static permittivity": {"r²SCAN+rVV10": 1.3, "PBEsol": 2.2, "LDA": 1.6, "methods_agree_on_the_sign": "yes"}, "the permittivity between fields of ±1 MV/cm along the most polarisable axis": {"r²SCAN+rVV10": 15.0, "PBEsol": 7.8, "LDA": 6.1, "methods_agree_on_the_sign": "yes"}, "the gap, in eV": {"r²SCAN+rVV10": -0.22, "PBEsol": -0.18, "LDA": -0.19, "HSE06": -0.2, "dielectric-dependent hybrid": -0.04, "methods_agree_on_the_sign": "yes"}}, "a_further_search": "A search three times as long as the first, from another seed, ended no more than 0.5 meV per formula unit lower in PBEsol.", "r²SCAN+rVV10_structure": {"cell_A": [[7.613, 0.005, -0.003], [0.005, 7.645, -0.002], [-0.003, -0.002, 9.452]], "fractional_positions": {"Ti": "0.9846 0.0144 0.0014; 0.2496 0.2510 0.4973; 0.9972 0.2466 0.2531; 0.2550 0.0142 0.7443; 0.2496 0.7438 0.4962; 0.9953 0.7415 0.2528; 0.7488 0.2494 0.5022; 0.5005 0.2586 0.2521; 0.7493 0.0015 0.7479; 0.5183 0.4852 0.9975; 0.7496 0.7500 0.5034; 0.5034 0.7591 0.2534; 0.7547 0.5003 0.7471", "Ga": "0.9951 0.4895 0.9989; 0.2470 0.4903 0.7478; 0.5076 0.0091 0.0026; 0.2505 0.7490 0.9497", "O": "0.9949 0.9986 0.2099; 0.2488 0.2487 0.7048; 0.0004 0.2485 0.4608; 0.2501 0.9981 0.9619; 0.2501 0.9940 0.5440; 0.9957 0.2478 0.0441; 0.2493 0.2502 0.2918; 0.9986 0.0080 0.7939; 0.9974 0.5011 0.2110; 0.2497 0.7505 0.7410; 0.9986 0.7494 0.4592; 0.2497 0.5017 0.9598; 0.2510 0.5044 0.5407; 0.0264 0.7510 0.0365; 0.2495 0.7480 0.2966; 0.9934 0.4930 0.7902; 0.5024 0.9979 0.2120; 0.7492 0.2486 0.7067; 0.4988 0.2489 0.4610; 0.7508 0.9876 0.9605; 0.7506 0.9999 0.5391; 0.5058 0.2510 0.0447; 0.7494 0.2511 0.2930; 0.5012 0.0084 0.7911; 0.5018 0.5014 0.2103; 0.7490 0.7516 0.7060; 0.5009 0.7534 0.4594; 0.7506 0.5131 0.9637; 0.7499 0.5003 0.5392; 0.4748 0.7496 0.0358; 0.7497 0.7486 0.2884; 0.5054 0.4920 0.7950"}}, "notes_on_the_results": {"doubts": ["In r²SCAN+rVV10 and PBEsol the cell is polar, so its permittivity may be a frozen ferroelectric's, and far from that at room temperature."]}, "run_times": ["a search with the learned potential PET-MAD, 2 runs (49 atoms): 337 to 671 s each on 16 vCPUs (AMD EPYC).", "a search with the learned potential PET-MAD (49 atoms): 261 s on 32 vCPUs (Intel Xeon).", "PBEsol relaxation in VASP, 13 runs (49 atoms): 343 to 719 s each on 32 vCPUs (AMD EPYC, Intel Xeon).", "PBEsol forces on displaced atoms in VASP, 12 runs (49 atoms): 1,391 to 3,071 s each on 32 vCPUs (AMD EPYC, Intel Xeon).", "r²SCAN+rVV10 relaxation in VASP, 2 runs (49 atoms): 1,105 to 1,428 s each on 32 vCPUs (AMD EPYC, Intel Xeon).", "PBEsol permittivity and Born charges by perturbation theory in VASP, 2 runs (49 atoms): 1,479 to 2,715 s each on 32 vCPUs (AMD EPYC, Intel Xeon).", "r²SCAN+rVV10 forces on displaced atoms in VASP, 11 runs (49 atoms): 925 to 2,902 s each on 32 vCPUs (AMD EPYC, Intel Xeon).", "r²SCAN+rVV10 forces on a crystal that slides across the grid in VASP, 8 runs (49 atoms): 1,260 to 4,133 s each on 16 vCPUs (AMD EPYC, Intel Xeon).", "r²SCAN+rVV10 relaxation under constant forces in VASP, 5 runs (49 atoms): 968 to 1,622 s each on 32 vCPUs (AMD EPYC, Intel Xeon).", "r²SCAN+rVV10 levels on a fine mesh in VASP (49 atoms): 2,079 s on 32 vCPUs (AMD EPYC).", "PBEsol relaxation under constant forces in VASP, 2 runs (49 atoms): 294 to 645 s each on 32 vCPUs (AMD EPYC, Intel Xeon).", "PBEsol levels on a fine mesh in VASP, 2 runs (49 atoms): 537 to 776 s each on 32 vCPUs (AMD EPYC, Intel Xeon).", "LDA relaxation in VASP (49 atoms): 374 s on 32 vCPUs (AMD EPYC).", "LDA forces on displaced atoms in VASP, 5 runs (49 atoms): 172 to 1,585 s each on 32 vCPUs (AMD EPYC, Intel Xeon).", "LDA permittivity and Born charges by perturbation theory in VASP (49 atoms): 1,995 s on 32 vCPUs (Intel Xeon).", "LDA relaxation under constant forces in VASP, 2 runs (49 atoms): 405 to 482 s each on 32 vCPUs (AMD EPYC).", "LDA levels on a fine mesh in VASP (49 atoms): 1,123 s on 32 vCPUs (AMD EPYC).", "HSE06 single point in VASP (49 atoms): 1,236 s on 32 vCPUs (Intel Xeon).", "dielectric-dependent hybrid single point in VASP (49 atoms): 1,322 s on 32 vCPUs (AMD EPYC)."]}